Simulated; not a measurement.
{"formula": "Ra2CaPoO6", "space_group": "Fm-3m", "property": "relaxed structure and formation energy", "method": {"name": "r²SCAN", "program": "our DFT code", "known_error": "On oxides and halides in our tests, it missed measured formation enthalpies by 0.07 eV per atom and volumes by 1% on average."}, "notes": ["A learned potential took the relaxation's first steps, and DFT finished it. No distortion of lower symmetry was looked for, except any that an order of spins or orbitals brings, so the crystal may be unstable against one.", "The values with spin–orbit coupling rest on a further run, with no atom moved. All the others leave it out. In our tests on six compounds, our DFT code and VASP differed by 0.01 eV per atom on average in the coupling's effect on the formation energy.", "The hull is built from a list of measured and predicted phases of these elements, in the same method. Most of those were relaxed by a learned potential and then loosely by DFT, which in a few left the potential's cell as it was.", "Without spin–orbit coupling, which lowers free atoms of Tl, Pb, Bi and Po, the cohesive energy is too high.", "The density takes Po's mass number as 209.", "The formation energy is relative to bcc Ra, fcc Ca, simple cubic Po and O₂ molecules.", "Our list of phases has no other structure of this formula, so none was compared.", "Nearly all the compounds of Po and Ra from which the hull is built are copies of like elements' compounds, so a missing competing phase is likelier than usual.", "Polonium and radium have no stable isotopes, so this crystal is radioactive."], "caution": "Some of these results are doubtful; see the notes after them.", "values": {"formation_energy_eV_per_atom": -2.335, "energy_above_hull_meV_per_atom": 0, "cohesive_energy_eV_per_atom": 4.76, "band_gap_eV": 2.09, "gap_is_direct": true, "least_direct_gap_eV": 2.09, "density_g_per_cm3": 8.09, "volume_Å3_per_atom": 16.35, "magnetic_order": "none", "formation_energy_with_spin_orbit_eV_per_atom": -2.26, "band_gap_with_spin_orbit_eV": 2.13, "least_direct_gap_with_spin_orbit_eV": 2.13, "dimensions_of_bonding": 3, "is_polar": false, "nearest_neighbours_Å": {"Po–O": 2.05, "Ca–O": 2.3, "Ra–O": 3.07}, "neighbours": {"Ra": "12 O at 3.07 Å [RaO₁₂ cuboctahedron]", "Ca": "6 O at 2.30 Å [CaO₆ octahedron]", "Po": "6 O at 2.05 Å [PoO₆ octahedron]", "O": "1 Po at 2.05 Å, 1 Ca at 2.30 Å and 4 Ra at 3.07 Å"}, "shortest_distances_of_other_pairs_Å": {"Ra–Ca": 3.76, "Ra–Po": 3.76}, "lowest_mixture_of_other_formulas": [{"formula": "Ra3PoO6", "space_group": "P2_1/c", "share_of_atoms": 0.667, "formation_energy_eV_per_atom": -2.156, "structure_is_by_analogy": true}, {"formula": "Ca3PoO6", "space_group": "R-3", "share_of_atoms": 0.333, "formation_energy_eV_per_atom": -2.398, "structure_is_by_analogy": true}], "energy_above_that_mixture_meV_per_atom": -99}, "structure": {"cell": {"a": 8.681}, "sites": [["Ra", "8c", 0.25, 0.25, 0.25], ["Ca", "4a", 0, 0, 0], ["Po", "4b", 0.5, 0.5, 0.5], ["O", "24e", 0.2644, 0, 0]], "relaxed_in": "r²SCAN", "before_relaxation": {"source": "a guess, made by putting other elements into another crystal's structure, with its cell estimated from like compounds, by learned potentials and a fit to DFT's volumes", "space_group": "Fm-3m", "cell": {"a": 8.715}, "sites": [["Ra", "8c", 0.25, 0.25, 0.25], ["Ca", "4a", 0, 0, 0], ["Po", "4b", 0.5, 0.5, 0.5], ["O", "24e", 0.2622, 0, 0]]}}, "notes_on_the_results": {"notes": ["Through its 12 O, Ra shares faces with 6 Ra, 4 Ca and 4 Po, and corners with 12 Ra. Through its 6 O, Ca shares faces with 8 Ra, and corners with 6 Po. Through its 6 O, Po shares faces with 8 Ra, and corners with 6 Ca.", "The relaxed crystal is itself among the listed phases, one built by analogy with a form of Ba₂CaTeO₆.", "No moments survive from a start with parallel spins.", "The band gap is direct, at Γ.", "Spin–orbit coupling narrows the gap in r²SCAN little, if at all. In our tests on such compounds of Pb, Bi or Po, that gap was typically 20 to 30% narrower than HSE06's, which may itself be too wide."]}, "run_times": {"relaxation_and_ground_state": ["The learned potential PET-MAD, first guess at the structure, which DFT may not use (10 atoms): 12 s on 4 vCPUs (AMD EPYC).", "Our DFT code, r²SCAN single point, 3 runs (10 atoms): from 8 s (4×4×4 k-mesh) to 20 s (4×4×4 k-mesh, spin-polarised) on 4 vCPUs (Intel Xeon), summing to 37 s.", "Our DFT code, r²SCAN relaxation (10 atoms, 4×4×4 k-mesh, 7 steps): 42 s on 4 vCPUs (Intel Xeon).", "Our DFT code, r²SCAN single point with band energies, 2 runs (10 atoms, 4×4×4 k-mesh): 8 s (bands at 2 k-points) and 15 s (bands at 32 k-points) on 4 vCPUs (Intel Xeon).", "Our DFT code, r²SCAN+SOC single point with band energies (10 atoms, 4×4×4 k-mesh, bands at 7 k-points): 46 s on 4 vCPUs (Intel Xeon).", "Together these used 11 vCPU-minutes."]}}